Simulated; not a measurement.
{"formula": "Sc(TeO3)F", "space_group": "Pnna", "property": "point defect", "of": {"defect": "Te on Sc's site", "site": ["Sc", "4d", 0.072, 0.25, 0.25]}, "method": {"name": "r²SCAN supercell at one k-point, searched from several starting structures in PBEsol, corrected for its size, and set against HSE06's band edges", "program": "VASP 6.6.1, with our DFT code for the band edges and the permittivity, and pydefect 0.10.1 for the correction"}, "notes": ["The remaining notes are on the crystal's structure and ground state.", "The gap in r²SCAN is typically 20 to 30% too narrow, by our tests."], "caution": "Some of these results are doubtful; see the notes after them.", "structure": {"cell": {"a": 5.796, "b": 22.125, "c": 5.538}, "sites": [["Sc", "4c", 0.25, 0, 0.1776], ["Sc", "4d", 0.072, 0.25, 0.25], ["Te", "8e", 0.2067, 0.6076, 0.8046], ["O", "8e", 0.0455, 0.1606, 0.3508], ["O", "8e", 0.0561, 0.5505, 0.5948], ["O", "8e", 0.1367, 0.5608, 0.0749], ["F", "8e", 0.1849, 0.7315, 0.5019]], "relaxed_in": "r²SCAN", "starting_structure": "a measured one from the Crystallography Open Database"}, "values": {"host_band_gap_eV": 4.59, "stable_charges": [1, -1], "further_charges_may_be_stable": true, "transition_levels": [{"charges": "+1/-1", "above_valence_band_eV": 2.8, "below_conduction_band_eV": 1.79}], "formation_energy_with_fermi_level_at_valence_band_top_eV": {"+1": -0.26, "0": 2.63, "-1": 5.35}, "formation_energy_with_fermi_level_in_mid_gap_eV": 2.04, "growth_for_these_energies": {"favours_the_defect": "most", "chemical_potentials_from_elements_at_0_K_eV": {"Te": 0.0, "Sc": -7.7}, "in_equilibrium_with": ["elemental Te", "solid ScF₃ from the Materials Project", "solid TeO₂ from the Materials Project"]}, "opposite_growth": {"chemical_potentials_from_elements_at_0_K_eV": {"Te": -0.49, "Sc": -7.61}, "in_equilibrium_with": ["solid ScOF from the Materials Project", "solid Sc₂TeO₆ from the Materials Project"], "adds_to_formation_energy_eV": 0.58}, "capture_of_a_carrier": {"charge_before": -1, "captures": "hole", "zero_phonon_line_eV": 2.72, "relaxation_energy_eV": 1.23, "mean_phonon_energy_meV": 51, "huang_rhys_factor": 24.3, "classical_barrier_to_nonradiative_capture_eV": 0.45, "emission_peak_if_radiative_eV": 1.49, "emission_width_at_300_K_eV": 0.68}}, "ground_state": {"method": "r²SCAN", "program": "our DFT code", "energy_above_hull_meV_per_atom": 0, "magnetic_order": "none"}, "notes_on_the_results": {"notes": ["Charges from +3 to −1 were calculated, in a supercell of 192 atoms whose images lie 11.6 Å apart. There, at one mean-value k-point, away from Γ, VASP relaxed 20 defect structures with PBEsol, and then, with r²SCAN, the best at each charge that the defect held. A relaxation stops, often at its first step in the second functional, once it is predicted to gain under 4 meV more in the first or 8 meV in the second, and that gain is counted. One that runs out of steps may have up to 50 meV left. The size correction (after Kumagai and Oba) uses a static permittivity taken as 11.1 to 14.3 by axis. In our DFT code's perturbation theory with r²SCAN a polar vibration is too near zero in frequency to fix the permittivity, and that vibration is taken as real and very soft.", "Aligned by the mean electrostatic potential, HSE06's valence-band top lies 0.50 eV below r²SCAN's, and its conduction-band bottom 0.38 eV above r²SCAN's, whose gap is 3.72 eV with the supercell's settings. These values leave out spin–orbit coupling, which narrows the ground state's gap by 0.02 eV. Unless it is said below, a deep level stays put while those edges move, so its depth changes by that edge's shift.", "The level (+1/−1) takes more than one electron at once, but there the charge 0 lies 0.08 eV higher, so near that a negative U isn't shown.", "At a charge of +1, it has 2 O at 2.01 Å and 4 F at 2.02 to 2.25 Å, where Sc had 4 F at 2.02 to 2.07 Å and 2 O at 2.06 Å. At a charge of −1, it has 2 O at 2.08 to 2.28 Å and 2 F at 2.18 Å, where Sc had 4 F at 2.02 to 2.07 Å and 2 O at 2.06 Å (of which 2 F are now 2.97 Å away), and 2 F atoms have moved 1.2 to 1.3 Å away from the defect's site.", "At a charge of −1 the defect can capture a hole from the valence-band top, which frees 2.72 eV. The atoms then move, by 4.4 amu^½ Å in mass-weighted distance, and give 1.23 eV to phonons, so the emission peaks at 1.49 eV. Of that relaxation, 0.21 eV is the correction for the cell's size, mostly for the ions' polarisation beyond it. The motion and its forces are only those within the cell. By the forces that set off that motion, the phonons' mean energy is 51 meV, and so the Huang–Rhys factor is 24. That makes the band 0.59 eV wide at half its height in the cold, and 0.68 eV at 300 K. The two states' parabolas cross 0.45 eV up, which is the classical barrier to capture without light. Any error in HSE06's gap passes into these energies. This capture is at the level (0/−1), 2.72 eV above the valence-band top and 1.87 eV below the conduction-band bottom. That isn't among the levels above, since the state at a charge of 0 misses being stable by 0.08 eV where it comes nearest. In that state, with one unpaired electron and 66% of the atoms' spin on one Te, it has 2 O at 2.04 to 2.16 Å and 2 F at 2.10 to 2.17 Å, where Sc had 4 F at 2.02 to 2.07 Å and 2 O at 2.06 Å (of which 2 F are now 2.56 to 2.61 Å away), and 2 F atoms have moved 0.7 to 0.9 Å away from the defect's site. Stiff modes rule the phonons' mean energy, so the Huang–Rhys factor is a lower bound. The hole is taken from its band's edge, though by this method it first traps itself in this crystal, by 0.59 eV, which would lower the zero-phonon line by as much. In our tests in GaN, this method's emission peaks were 0.15 to 0.9 eV too low.", "It didn't settle on every site, so a lower one may have been missed.", "F₂ and O₂ are taken as no richer than at 1000 K and 1 bar, and all else is at 0 K. With the Fermi level less than 0.26 eV above the valence-band top its energy is below zero, so it would form until it had pushed the Fermi level back.", "Only the nearest neighbours are listed, so longer bonds may be left out. HSE06 often makes so wide a gap too narrow, by a few tenths of an eV or, in the widest, by over 2 eV, so levels may lie further from one edge or both than is given, and one just inside the true gap may be missed. The edges' error also passes into the formation energies of charged states, and of those with a shallow or localised carrier."], "on_the_method": {"known_error": "This sort of defect wasn't checked systematically, but donors' levels deeper than 0.1 eV were 0.4 eV from measured ones on average, and anion vacancies' 0.6 eV; formation energies were 0.5 eV off for Schottky and Frenkel pairs, nearly all in halides, and a like calculation of neutral oxygen vacancies was 0.8 eV off."}}, "run_times": {"this_property": ["Our DFT code, r²SCAN single point (48 atoms, 18 k-points): 24 s on 4 vCPUs (Intel Xeon).", "Our DFT code, HSE06 single point with band energies (48 atoms, 12 k-points, bands at 1 k-point): 3.4 min on 32 vCPUs (Intel Xeon).", "Our DFT code, r²SCAN single point with band energies (48 atoms, 30 k-points, bands at 4 k-points): 24 s on 16 vCPUs (Intel Xeon).", "Our DFT code, r²SCAN DFPT Γ-point phonons, permittivity and Born charges with their ground state (48 atoms, 18 k-points, further k-points of its own for the field's response): 3.6 min on 16 vCPUs (AMD EPYC).", "pydefect, finite-size charge corrections, 19 runs: 2 to 4 s each on 4 vCPUs, summing to 58 s.", "Its runs, timed or not, include those on the perfect crystal, and any on an element, but not those behind its hull of competing phases."]}}